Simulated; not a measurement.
{"formula": "Na4MnNp3N8", "space_group": "P-1", "property": "band gap", "method": {"name": "HSE06, without phonons or spin–orbit coupling", "program": "dft", "known_error": "We have no test on such magnets, and in our tests on four magnetic dioxides of actinides HSE06 missed the measured gap by 0.3 eV on average."}, "notes": ["Whether the gap is direct is left open, since the calculated cell is nearly 4 copies of a smaller one, whose bands it folds together.", "Spin–orbit coupling, which is left out, splits the 5f bands of neptunium, and may change this gap markedly.", "HSE06 can hold up moments and open a false gap in a compound that is really a metal, as many with one d electron or a mixed valence are.", "HSE06 with spin–orbit coupling isn't set up here for magnets.", "The remaining notes are on the crystal's structure and ground state.", "One of its competing phases is an azide, and r²SCAN makes azides too stable beside N₂. So an azide can seem stable though the real one would release energy by giving off N₂.", "A partly filled 5f shell has several states in r²SCAN, and a calculation can end in one that is up to 0.1 eV per atom above the lowest, with another gap and another ranking of the magnetic orders. An order of the 5f electrons can distort a crystal far more here than it really does: in our tests it strained a cubic one by 3.5%.", "The ground state's moments on neptunium are the spins alone, without the orbital moments that spin–orbit coupling brings. The real moments on neptunium, and their order, may be quite different, or they may vanish.", "r²SCAN puts the filled 5f levels of neptunium too high and the empty ones too low, so the real gap may be much wider than r²SCAN's.", "The ground state's two gaps alone don't show whether spin–orbit coupling has inverted the bands.", "r²SCAN can choose the wrong magnetic order, or give one to a crystal that really has none."], "values": {"band_gap_eV": 1.53, "gap_type": null, "least_direct_gap_eV": null, "band_gap_with_spin_orbit_eV": null}, "structure": {"cell": {"a": 6.526, "b": 6.702, "c": 6.79, "alpha": 117.63, "beta": 116.72, "gamma": 93.06}, "sites": [["Na", "1a", 0, 0, 0], ["Na", "1b", 0, 0, 0.5], ["Na", "1d", 0.5, 0, 0], ["Na", "1f", 0.5, 0, 0.5], ["Mn", "1c", 0, 0.5, 0], ["Np", "1e", 0.5, 0.5, 0], ["Np", "1g", 0, 0.5, 0.5], ["Np", "1h", 0.5, 0.5, 0.5], ["N", "2i", 0.2126, 0.6729, 0.9447], ["N", "2i", 0.2466, 0.7117, 0.5216], ["N", "2i", 0.2679, 0.3236, 0.0437], ["N", "2i", 0.2882, 0.3038, 0.5242]], "relaxed_in": "r²SCAN", "starting_structure": "a calculated one from the Alexandria database"}, "ground_state": {"method": "r²SCAN", "program": "dft", "energy_above_hull_meV_per_atom": 40, "band_gap_eV": 0.3, "band_gap_with_spin_orbit_eV": 0.18, "magnetic_order": "ferrimagnetic"}, "notes_on_the_results": {"notes": ["The remaining notes are on the crystal's structure and ground state.", "The crystal's relaxation began in space group C2/m with 16 atoms in the primitive cell, and didn't keep that symmetry."]}, "run_times": {"this_property": ["HSE06 single point with band energies, 2 runs (16 atoms, 36 k-points, bands at 6 k-points, spin-polarised): 10 to 13 min each on 16 vCPUs (Intel Xeon).", "PBEsol+U single point, 2 runs (16 atoms, 3×3×3 k-mesh, spin-polarised): 36 to 61 s each on 4 vCPUs (Intel Xeon).", "PBEsol+U search for the lowest filling of the orbitals (16 atoms, 3×3×3 k-mesh, spin-polarised, light settings): 87 s on 4 vCPUs (Intel Xeon).", "Together these used 6.3 vCPU-hours."]}}